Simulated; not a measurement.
{"formula": "Y3CrGa3Ge2", "space_group": "P-62m", "property": "relaxed structure and formation energy", "method": {"name": "r²SCAN", "program": "dft", "known_error": "On magnetic metals in our tests, it missed measured formation enthalpies by 0.08 eV per atom and volumes by 2% on average. Its competing phases and elements may have used any of our builds. Put on one zero, their energies agreed within 0.13 meV per atom in nine of ten, but about one magnetic run in fifty ended in another state."}, "notes": ["A learned potential took the relaxation's first steps, and DFT finished it. No distortion of lower symmetry was looked for, except any that an order of spins or orbitals brings, so the crystal may be unstable against one.", "The hull is built from a list of measured and predicted phases of these elements, in the same method. Most of those were relaxed by a learned potential and then loosely by DFT, which in a few left the potential's cell as it was.", "In our tests the cohesive energies of 22 transition metals missed by 0.4 eV per atom on average, and a compound carries its elements' errors in proportion.", "The states at the Fermi level are averaged over about 0.1 eV.", "Our list of phases has no other structure of this formula, so none was compared.", "r²SCAN puts the magnetic metals Cr, Fe and Co too low in energy beside many of their compounds, so one that has been made can seem unstable, most of all where that element is among its competing phases. In our tests, the formation energies of CoSb, Co₂P, Zr₂Co, HfCo₂, FeGe, FeSi and Cr₃Si lay about 0.1 to 0.2 eV per atom above measured ones, but those of Pt's alloys with Cr or Fe (CrPt₃, FePt, FePt₃ and Fe₃Pt) lay about as far below.", "r²SCAN can give a metal moments that are too large, or that the real one lacks, and can choose the wrong order."], "values": {"formation_energy_eV_per_atom": -0.682, "energy_above_hull_meV_per_atom": 43, "cohesive_energy_eV_per_atom": 4.25, "band_gap_eV": 0.0, "states_at_fermi_level_per_eV_per_atom": 0.21, "unenhanced_sommerfeld_coefficient_mJ_per_K2_per_mol_of_atoms": 0.5, "density_g_per_cm3": 6.23, "volume_Å3_per_atom": 19.93, "magnetic_order": "antiferromagnetic", "kind_of_order_is_decided_in_this_method": true, "net_moment_μB_per_formula_unit": 0.0, "dimensions_of_bonding": 3, "is_polar": false, "nearest_neighbours_Å": {"Cr–Ga": 2.69, "Ga–Ge": 2.73, "Y–Cr": 2.9}, "neighbours": {"Y": "1 Cr at 2.90 Å, 4 Ge at 2.98 Å, 6 Ga (2 at 3.22 and 4 at 3.28 Å) and 4 Y at 3.67 Å", "Cr": "6 Ga at 2.69 Å and 3 Y at 2.90 Å", "Ga": "2 Cr at 2.69 Å, 2 Ge at 2.73 Å, 2 Ga at 2.90 Å and 6 Y (2 at 3.22 and 4 at 3.28 Å)", "Ge": "3 Ga at 2.73 Å and 6 Y at 2.98 Å"}, "lowest_mixture_of_other_formulas": [{"formula": "YGa2", "space_group": "P6/mmm", "share_of_atoms": 0.458, "formation_energy_eV_per_atom": -0.773, "structure_is_from": "the Materials Project"}, {"formula": "Y2Ge3", "space_group": "Fmmm", "share_of_atoms": 0.208, "formation_energy_eV_per_atom": -0.826, "structure_is_from": "our own calculations"}, {"formula": "YGe", "space_group": "Cmcm", "share_of_atoms": 0.194, "formation_energy_eV_per_atom": -0.977, "structure_is_from": "the Materials Project"}, {"formula": "Cr4Ga", "space_group": "I4/m", "share_of_atoms": 0.139, "formation_energy_eV_per_atom": -0.062, "structure_is_from": "Alexandria"}], "energy_above_that_mixture_meV_per_atom": 43}, "structure": {"cell": {"a": 7.02, "c": 4.202}, "sites": [["Y", "3f", 0.413, 0, 0], ["Cr", "1a", 0, 0, 0], ["Ga", "3g", 0.7615, 0, 0.5], ["Ge", "2d", "1/3", "2/3", 0.5]], "relaxed_in": "r²SCAN", "before_relaxation": {"source": "a calculated one from the Alexandria database", "space_group": "P-62m", "cell": {"a": 7.044, "c": 4.193}, "sites": [["Y", "3f", 0.4138, 0, 0], ["Cr", "1a", 0, 0, 0], ["Ga", "3g", 0.7643, 0, 0.5], ["Ge", "2d", "1/3", "2/3", 0.5]]}}, "notes_on_the_results": {"notes": ["The formation energy is relative to hcp Y (ferromagnetic in r²SCAN, unlike the real metal; the moments lower that metal by about 40 meV per Y atom), antiferromagnetic bcc Cr, α-Ga and diamond Ge.", "Its electrons could fill whole bands, but these overlap the next by at least 1.32 eV."]}, "run_times": {"relaxation_and_ground_state": ["The learned potential PET-OMat, first guess at the structure, which DFT may not use (9 atoms): 8 s on 4 vCPUs (Intel Xeon).", "r²SCAN single point, 3 runs (9 atoms, spin-polarised): from 20 s (96 k-points) to 44 s (588 k-points) on 4 vCPUs (Intel Xeon), summing to 90 s.", "r²SCAN single point, 4 runs (18 atoms, spin-polarised): from 13 s to 31 s (both of those: 180 k-points, light settings) on 16 vCPUs, summing to 90 s.", "r²SCAN relaxation, 3 runs (spin-polarised): from 17 s (9 atoms, 243 k-points, 5 steps) to 23 s (9 atoms, 588 k-points, 3 steps) on 16 vCPUs, summing to 61 s.", "r²SCAN single point with band energies (18 atoms, 294 k-points, bands at 78 k-points, spin-polarised): 39 s on 16 vCPUs (AMD EPYC).", "Together these used 57 vCPU-minutes."]}}